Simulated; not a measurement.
{"formula": "MgF2", "space_group": "P4_2/mnm", "property": "the electronic and static permittivities, Born charges and optical vibrations at Γ", "method": {"name": "the dielectric response, starting from the crystal as relaxed in RPBE", "program": "our DFT code", "run_in": "RPBE", "as_run": ["Our DFT code calculated the response to a field and the vibrations at Γ by perturbation theory in RPBE, for the relaxed crystal."], "by_quantity": ["birefringence: RPBE, of the electrons alone, at long wavelengths; in size", "refractive index: RPBE, of the electrons alone, at long wavelengths"], "in_general": "Perturbation theory gives the electronic permittivity and, except in most magnets, the Born charges. Where it can't take the ground state's functional, another stands in. Harmonic vibrations give the ions' part. Against measurements, r²SCAN's electronic permittivity was typically 5% off (HSE06's 2%), at worst 31% high or 66% low, and the top frequency 3%. Across 120 crystals, r²SCAN's static permittivity was typically 4% off below 20, and 21% above. Our DFT code gives the electrons' response and force constants. A repeat uses VASP. Our own scripts take slopes where runs give only forces or Berry phases, impose symmetry and sum rules, find the modes, and apply Gonze and Lee's formulas."}, "notes": ["Our DFT code calculated the response to a field and the vibrations at Γ by perturbation theory in RPBE, for the relaxed crystal."], "structure": {"cell": {"a": 4.779, "c": 3.134}, "sites": [["Mg", "2a", 0, 0, 0], ["F", "4f", 0.3042, 0.3042, 0]], "relaxed_in": "RPBE", "starting_structure": "a measured one from the Crystallography Open Database"}, "values": {"electronic_permittivity": 1.97, "static_permittivity": 6.0, "refractive_index": 1.405, "birefringence": 0.014, "lowest_optical_vibration_at_Γ_in_cm⁻¹": 100, "highest_vibration_at_Γ_without_the_longitudinal_shift_in_cm⁻¹": 468, "highest_vibration_at_Γ_with_the_longitudinal_shift_in_cm⁻¹": 572}, "notes_on_the_results": {"notes": ["Electronic permittivity ε∞, with the ions held: 1.96 in the plane of a and b and 2.00 along c, with a mean of 1.97. Well below the gap and above the vibrations, the mean gives a refractive index of 1.405, and the birefringence is 0.014, with the higher index for a field along c.", "Born charges in e, as means over directions: Mg +2.04, F −1.02 (principal values −1.23, −1.05 and −0.78).", "Static permittivity, with the ions free and the cell held: 6.25 in the plane of a and b and 5.43 along c, with a mean of 5.98. Of the 4.00 that the ions add to the mean, 1.63 comes from the vibration at 237 cm⁻¹ (kinetic energy 68% F and 32% Mg), 1.14 from that at 347 cm⁻¹ (61% Mg and 39% F) and 0.84 from that at 346 cm⁻¹ (70% Mg and 30% F). The polar vibrations' mean frequency, weighted by what each adds and taken over inverse squares, is 289 cm⁻¹.", "Optical vibrations at Γ, without the longitudinal shift, in cm⁻¹: 100, 198, 237* (×2), 257 (×2), 289, 346* (×2), 347*, 351, 368, 403* (×2), 468. Those marked * are infrared-active. The lowest one's kinetic energy is 100% F, and the highest one's 100% F. With the field that a long polar wave brings, the highest frequency in any direction is 572 cm⁻¹, and that vibration's kinetic energy is 61% Mg and 39% F."]}, "run_times": {"this_calculation": ["Our DFT code, RPBE DFPT Γ-point phonons, permittivity and Born charges with their ground state (6 atoms, 128 k-points): 16 s on 4 vCPUs (Intel Xeon)."]}}